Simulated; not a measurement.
{"formula": "Rb3NpCl7", "space_group": "Cm", "property": "effective masses", "method": {"name": "r²SCAN+rVV10 without spin–orbit coupling or phonons, as the bare bands' conductivity masses, averaged over each edge's carriers at 300 K", "program": "The DFT code and BoltzTraP2 26.3.1"}, "notes": ["A carrier's mass is the harmonic mean over directions.", "The distance to the next band is the least at one k-point, among the states within 0.1 eV of the edge.", "A density-of-states mass is that of one band with both spins which would hold as many carriers.", "The moments are held in their order, which a real crystal may have lost at 300 K. Another order, even of nearly the same energy, can halve or double a heavy mass.", "Values are capped at 50 mₑ. A heavier mass is only rough, and the interpolation's noise can make it far too light.", "In reality an actinide's 5f bands are much changed by spin–orbit coupling and by correlation, which are left out, so the figures for any edge that is made of them are only a rough guide.", "Coordinates of k are in the reciprocal axes of the conventional cell.", "The remaining notes are on the crystal's structure and ground state.", "A partly filled 5f shell has several states in r²SCAN, and a calculation can end in one that is up to 0.1 eV per atom above the lowest, with another gap and another ranking of the magnetic orders.", "The ground state's moments on neptunium are the spins alone, without the orbital moments that spin–orbit coupling brings. The real moments on neptunium, and their order, may be quite different, or they may vanish.", "r²SCAN puts the filled 5f levels of neptunium too high and the empty ones too low, so the real gap may be much wider than r²SCAN's, as it was by 1.5 to 2 eV in our tests of three dioxides.", "r²SCAN+rVV10 can choose the wrong magnetic order, or give one to a crystal that really has none."], "caution": "Some of these results are doubtful; see the notes after them.", "structure": {"cell": {"a": 11.1, "b": 9.898, "c": 8.382, "beta": 127.86}, "sites": [["Rb", "2a", 0, 0, 0], ["Rb", "4b", 0.0157, 0.2799, 0.5953], ["Np", "2a", 0.5582, 0, 0.1431], ["Cl", "2a", 0.3648, 0, 0.2286], ["Cl", "2a", 0.7098, 0, 0.9926], ["Cl", "2a", 0.8622, 0, 0.5151], ["Cl", "4b", 0.1283, 0.2521, 0.3166], ["Cl", "4b", 0.3732, 0.1708, 0.8407]], "relaxed_in": "r²SCAN+rVV10", "starting_structure": "a calculated one from the Alexandria database"}, "values": {"electron_mass_mₑ": 47, "electron_masses_by_direction_mₑ": {"along b": 34, "at 8° from the normal to the ab plane": 35, "at 8° from a": "over 50"}, "electron_density_of_states_mass_mₑ": 12, "effective_density_of_conduction_states_at_300_K_per_cm3": 1.1e+21, "conduction_bottom_at": "zone-boundary point k = (1, 0, −0.5)", "distance_to_the_next_conduction_band_of_its_spin_eV": 0.02, "distance_to_the_conduction_bottom_of_the_other_spin_eV": 0.77, "hole_mass_mₑ": "over 50", "hole_masses_by_direction_mₑ": {"along b": "over 50", "at 16° from the normal to the ab plane": "over 50", "at 16° from a": "over 50"}, "hole_density_of_states_mass_mₑ": 14, "effective_density_of_valence_states_at_300_K_per_cm3": 1.3e+21, "valence_top_at": "zone-boundary point k = (0, 0, 0.5)", "distance_to_the_next_valence_band_of_its_spin_eV": 0.05, "distance_to_the_valence_top_of_the_other_spin_eV": 0.19}, "ground_state": {"method": "r²SCAN+rVV10", "program": "dft", "energy_above_hull_meV_per_atom": 61, "magnetic_order": "ferromagnetic", "kind_of_order_is_decided_in_this_method": false}, "notes_on_the_results": {"notes": ["Electrons, whose edge lies at the zone-boundary point k = (1, 0, −0.5): 34.4 mₑ along b, 35.3 at 8° from the normal to the ab plane and 140 at 8° from a, with a harmonic mean of 46.6. Their density-of-states mass, that of one band with both spins which would hold as many carriers as all their valleys do, is 12.1 mₑ. At the edge's own wavevector, the next band of its spin lies 0.11 eV higher. Among the states within 0.1 eV of the edge, that vertical distance falls to about 0.02 eV. The other spin's edge lies about 0.77 eV higher.", "Holes, whose edge lies at the zone-boundary point k = (0, 0, 0.5): 97 mₑ along b, 170 at 16° from the normal to the ab plane and 400 at 16° from a, with a harmonic mean of 160. Their density-of-states mass, that of one band with both spins which would hold as many carriers as all their valleys do, is 13.8 mₑ. At the edge's own wavevector, the next band of its spin lies 0.09 eV lower. Among the states within 0.1 eV of the edge, that vertical distance falls to about 0.05 eV. The other spin's edge lies about 0.19 eV lower.", "The gap of these bands, 1.56 eV, is well under HSE06's, 2.96, so their edges may be other states than the real ones, or have other shapes.", "The remaining notes are on the crystal's structure and ground state.", "The magnetic order is undecided, since the lowest states are too close to rank with confidence. The spins lie 7.4 Å or more apart and hardly couple, so they would be paramagnetic at all but the lowest temperatures."], "on_the_method": {"known_error": "We have no test on magnets or on bands as narrow as its electrons' and holes', whose masses depend strongly on the functional, and whose real carriers often hop as small polarons."}}, "run_times": {"this_property": ["r²SCAN+rVV10 single point with band energies, 4 runs (11 atoms, 128 k-points, spin-polarised): from 2.1 min (bands at 48 k-points) to 5.1 min (bands at 320 k-points) on 16 vCPUs (Intel Xeon), summing to 15 min.", "BoltzTraP2, band interpolation and Boltzmann transport (11 atoms, 11 bands, 147 irreducible k-points): 6 s on 4 vCPUs (AMD EPYC).", "Together these used 4.0 vCPU-hours."]}}